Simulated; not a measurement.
{"formula": "CdCr2S4", "space_group": "Fd-3m", "property": "relaxed structure and ground state", "method": {"name": "r²SCAN+rVV10", "program": "dft", "in_general": "The crystal is relaxed with density functional theory in a plane-wave PAW code, using r²SCAN+rVV10, with spin. That is r²SCAN, a meta-GGA functional, with the nonlocal rVV10 term for dispersion forces. DFT starts from a learned potential's guess (PET-MAD or PET-OMat) where that lies near the starting structure, and from the starting structure too where the guess goes far. A few collinear magnetic orders are tried wherever a moment survives, and the relaxation keeps the starting symmetry unless such an order lowers it. All this is at 0 K, for perfectly ordered crystals, without zero-point energy, spin–orbit coupling or a Hubbard U."}, "structure": {"origin_choice": 2, "cell": {"a": 10.245}, "sites": [["Cd", "8a", 0.125, 0.125, 0.125], ["Cr", "16d", 0.5, 0.5, 0.5], ["S", "32e", 0.265, 0.265, 0.265]], "relaxed_in": "r²SCAN+rVV10", "starting_structure": "a measured one from the Crystallography Open Database", "before_relaxation": {"space_group": "Fd-3m", "origin_choice": 2, "cell": {"a": 10.217}, "sites": [["Cd", "8a", 0.125, 0.125, 0.125], ["Cr", "16d", 0.5, 0.5, 0.5], ["S", "32e", 0.2643, 0.2643, 0.2643]]}}, "values": {"volume_Å3_per_atom": 19.2, "density_g_per_cm3": 4.26, "formation_energy_eV_per_atom": -1.018, "cohesive_energy_eV_per_atom": 4.04, "band_gap_eV": 1.27, "least_direct_gap_eV": 1.38, "magnetic_order": "ferromagnetic", "net_spin_moment_μB_per_formula_unit": 6.0, "largest_atomic_spin_moment_μB": 2.79}, "measured": ["Measured at an unlisted temperature: a = 10.217 Å (Physik (Berlin) 180, 244, 1992; COD 1541138). The relaxed volume is 0.8% larger. In the measured cell, the relaxed fractional coordinates put every atom within 0.02 Å of its measured place."], "notes_on_the_results": {"notes": ["Relaxed CdCr₂S₄: space group Fd-3m, 14 atoms in the primitive cell, 19.20 Å³ per atom, 4.26 g/cm³", "Neighbours: Cd has 4 S at 2.48 Å [CdS₄ tetrahedron]. Cr has 6 S at 2.42 Å [CrS₆ octahedron, angles 82 to 98°]. S has 3 Cr at 2.42 Å and 1 Cd at 2.48 Å. The shortest Cr–Cr distance is 3.62 Å.", "Formation energy: −1.018 eV per atom, from hcp Cd (space group P6_3/mmc), antiferromagnetic bcc Cr (space group Im-3m) and orthorhombic S₈ (space group Fddd).", "Magnetism: ferromagnetic, with a net moment of 6.00 μB per formula unit (μ₀M = 0.520 T). The moments within atomic spheres, whose radii are about 0.4 of each atom's shortest bond and so grow with it, are Cr 2.79, S −0.07 μB.", "This is the lowest state found from six collinear starts. On the structure relaxed from parallel spins, rougher runs with fewer k-points give the states these energies in meV per Cr, by the share of Cr–Cr pairs that are opposed: parallel, 0; 1/4 at 3.62 Å and half at 6.27 Å, +12.6; 1/3 at 3.62 Å and 2/3 at 6.27 Å, +16.3; 2/3 at 3.62 Å and 1/3 at 6.27 Å, +41. With each relaxed and with the full k-points, the best other state lies 12.3 meV per Cr higher. The gap depends on that small lead: on the k-points of the final runs in r²SCAN+rVV10, the opposed order at +12.3 meV per Cr has a gap about 0.5 eV wider than this one's. The list leaves out further states, from +49 up.", "Band gap (r²SCAN+rVV10): 1.27 eV, from the top of the valence bands at a point near k = (0.33, 0.33, 0) in the majority spin to the bottom of the conduction bands at Γ in the other. At their nearest, the two edges' k-points lie 0.29 Å⁻¹ apart. The least direct gap within one spin is 1.38 eV, at Γ. Here k is in the reciprocal axes of the conventional cell."]}, "run_times": {"this_calculation": ["r²SCAN+rVV10 single point, 10 runs: from 8 s (14 atoms, 3×3×3 k-mesh, light settings) to 63 s (14 atoms, 6×6×6 k-mesh, spin-polarised) on 4 vCPUs, summing to 5.1 min.", "r²SCAN+rVV10 single point (28 atoms, 108 k-points, spin-polarised): 61 s on 16 vCPUs (AMD EPYC).", "r²SCAN+rVV10 relaxation, 2 runs (spin-polarised): 26 s (14 atoms, 4×4×4 k-mesh, 5 steps) and 2.0 min (28 atoms, 25 k-points, 4 steps) on 16 vCPUs.", "r²SCAN+rVV10 single point with band energies, 2 runs (14 atoms, 6×6×6 k-mesh, spin-polarised): 24 s (bands at 9 k-points) and 27 s (bands at 21 k-points) on 16 vCPUs (AMD EPYC).", "Together these used 89 vCPU-minutes."]}}